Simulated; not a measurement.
{"formula": "TlMn4O8", "space_group": "C2/m", "property": "magnetic ordering temperature, exchange couplings and magnons", "method": {"name": "r²SCAN linear response, with a classical Monte Carlo", "program": "The DFT code and UppASD 6.0.2"}, "notes": ["These values belong to the calculated collinear order, which may well not be the real one, and another order would have others.", "The spins are turned slightly, with all the electrons free to relax, and the energy is mapped on E = −Σ J e·e over pairs of unit vectors, so a positive J favours parallel spins.", "The response leaves out the U with which the crystal was relaxed.", "The model leaves out anisotropy, which can hold a collinear order against a small gain.", "The Curie–Weiss temperature is much rougher than an ordering temperature, and can have the wrong sign where couplings compete.", "A coupling's neighbours are the number of such pairs that an atom of its first site has, on average.", "An element's sites are numbered as they come in the structure.", "The values leave out spin–orbit coupling.", "The remaining notes are on the crystal's structure and ground state.", "r²SCAN+U can choose the wrong magnetic order, or give one to a crystal that really has none."], "caution": "Some of these results are doubtful; see the notes after them.", "values": {"curie_temperature_K": null, "mean_field_temperature_K": null, "curie_weiss_temperature_K": 7.2, "model_keeps_the_order": false, "magnon_bandwidth_meV": null, "mean_spins_with_what_they_induce_μB": {"Mn1": 3.49, "Mn2": 3.01}, "chief_couplings": [{"pair": "Mn1–Mn1", "distance_Å": 2.85, "neighbours": 1, "J_meV": -28.6}, {"pair": "Mn1–Mn1", "distance_Å": 2.87, "neighbours": 1, "J_meV": -18.3}, {"pair": "Mn1–Mn1", "distance_Å": 5.09, "neighbours": 2, "J_meV": 5.5}, {"pair": "Mn1–Mn1", "distance_Å": 5.84, "neighbours": 4, "J_meV": 2.6}, {"pair": "Mn1–Mn1", "distance_Å": 9.06, "neighbours": 2, "J_meV": 0.47}, {"pair": "Mn1–Mn1", "distance_Å": 9.06, "neighbours": 2, "J_meV": 0.05}, {"pair": "Mn2–Mn2", "distance_Å": 2.86, "neighbours": 2, "J_meV": 0.23}, {"pair": "Mn2–Mn2", "distance_Å": 5.72, "neighbours": 2, "J_meV": -1.8}, {"pair": "Mn1–Mn2", "distance_Å": 2.91, "neighbours": 2, "J_meV": 4.4}, {"pair": "Mn1–Mn2", "distance_Å": 2.93, "neighbours": 2, "J_meV": 3.3}]}, "structure": {"cell": {"a": 10.19, "b": 5.723, "c": 8.348, "beta": 125.85}, "sites": [["Tl", "2a", 0, 0, 0], ["Mn", "4h", 0, 0.2509, 0.5], ["Mn", "4i", 0.2535, 0, 0.5061], ["O", "4i", 0.022, 0, 0.3636], ["O", "4i", 0.4815, 0, 0.6404], ["O", "8j", 0.2471, 0.2533, 0.649]], "relaxed_in": "r²SCAN+U (U = 1.7 eV on Mn)", "starting_structure": "a calculated one from the Alexandria database"}, "ground_state": {"method": "r²SCAN+U", "program": "dft", "energy_above_hull_meV_per_atom": 57, "magnetic_order": "ferromagnetic", "kind_of_order_is_decided_in_this_method": false}, "notes_on_the_results": {"notes": ["An oxide or a halide without a gap is often a false metal, whose couplings can be far from the real crystal's.", "In this calculation it is a metal.", "All of one atom's couplings add up to: Mn1 −6.30, Mn2 +13.3 meV. The model fades them out between 12 and 24 Å, and each sum is of the faded ones, though the chief couplings are given whole.", "Cooled in UppASD, the model ends in a spiral or canted state, 11 meV per spin below this order. That gain is 86.0% of the cooled state's energy. In that state the Mn1–Mn1 pairs at 2.85 Å that are parallel in this order have a mean cosine of −0.96, and the Mn1–Mn1 pairs at 2.87 Å that are parallel in this order have a mean cosine of −0.93.", "In a classical Monte Carlo (UppASD) the cooled state orders at 28 K, against 173 K in mean field. Since that state isn't the collinear order that was calculated, neither of its temperatures is given as a value. Couplings from small turns may not hold so far from the calculated order, so they suggest only that turning some spins would lower it. In one direction its order has next to no stiffness, since its layers or chains are hardly coupled or since couplings cancel, and a lone layer or chain of such spins never quite orders. So the Monte Carlo's figure is only an estimate: the temperature at which the order spreads across the finite sample that was simulated, or across one of its layers. Whether and where the real crystal orders would depend on its anisotropy and on quantum fluctuations, which are left out.", "The response is on a k-mesh of 486 points, with a smearing of 0.1 eV.", "A metal's distant couplings converge slowly. In our test on 142 metals of up to 16 atoms, by the force theorem, a k-mesh 1.5 times as fine, with the couplings faded out by 36 Å, changed the mean-field temperature by a median 1%. It changed those stiffnesses and magnon speeds that we would give as values by a median 3%, and one in ten by over 14%, and it reversed the order's stability against small turns in 9 of the metals.", "The remaining notes are on the crystal's structure and ground state.", "The crystal lies 57 meV per atom above another structure of this formula, one built by analogy with a form of TlV₄O₈, in space group I4/m.", "The magnetic order is undecided, since the lowest states are too close to rank with confidence.", "The ground state's Fermi level lies about 0.6 eV above a gap of about 1.0 eV, with 1 electron between them for every 13 atoms.", "The crystal comes out as a metal with its U, which suits insulators: a U favours moments, and an order of charges or orbitals that would open a gap can be missed."]}, "run_times": {"this_property": ["r²SCAN single point (13 atoms, 100 k-points, spin-polarised, light settings): 53 s on 4 vCPUs (Intel Xeon).", "r²SCAN single point with exchange couplings (13 atoms, 486 k-points, spin-polarised): 13 min on 16 vCPUs (Intel Xeon).", "UppASD, classical Heisenberg Monte Carlo temperature scan with the model's ground state (4 spins and 2,352 couplings per cell, supercells of some thousands of spins): 4.8 min on 2 vCPUs (AMD EPYC).", "Together these used 3.7 vCPU-hours."]}}